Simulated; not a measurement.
{"formula": "Al2GeTe", "space_group": "I-42d", "property": "refractive index and optical absorption", "method": {"name": "r²SCAN+rVV10 by independent particles, moved to HSE06's gap, without excitons, local fields, phonons or spin–orbit coupling", "program": "dft", "known_error": "In our tests on 54 crystals with direct gaps over 1.2 eV, it missed the refractive index measured below the gap by 3% on average, while Abbe numbers were about a quarter too high, and absorption near the edge was often only half the measured."}, "notes": ["If p, d or f levels of Te form a band edge, spin–orbit coupling mixes them, which can brighten a weak or forbidden transition, though not one that parity forbids, and can shrink the spread between polarisations.", "The onsets share the error of HSE06's gap. In our tests on 150 semiconductors to which it gave 1 to 4 eV, HSE06 missed the measured gap by 0.3 eV on average, and was up to about 1 eV too narrow in ionic ones.", "The remaining notes are on the crystal's structure and ground state.", "The gap in r²SCAN+rVV10 is typically 20 to 30% too narrow, by our tests.", "With spin–orbit coupling a gap in r²SCAN+rVV10 is usually too narrow, so it needn't be nearer the real one than the gap without."], "caution": "Some of these results are doubtful; see the notes after them.", "values": {"refractive_index_at_long_wavelengths": 3.12, "electronic_permittivity": 9.71, "refractive_index_at_589_nm": 3.61, "refractive_index_at_589_nm_by_polarisation": {"across c": 3.62, "along c": 3.6}, "birefringence_at_long_wavelengths": 0.02, "birefringence_at_589_nm": 0.016, "abbe_number": null, "onset_of_direct_absorption_at_1_per_μm_eV": 2.42, "onset_above_band_gap_eV": 0.81, "onset_of_direct_absorption_at_10_per_μm_eV": 2.8, "direct_absorption_at_589_nm_per_μm": 0.018, "efficiency_of_an_ideal_solar_cell_0.5_μm_thick_by_direct_absorption_percent": 9.0}, "structure": {"cell": {"a": 5.963, "c": 11.924}, "sites": [["Al", "8d", 0.207, 0.25, 0.125], ["Ge", "4a", 0, 0, 0], ["Te", "4b", 0, 0, 0.5]], "relaxed_in": "r²SCAN+rVV10", "starting_structure": "a calculated one from the Alexandria database"}, "ground_state": {"method": "r²SCAN+rVV10", "program": "dft", "energy_above_hull_meV_per_atom": 0, "magnetic_order": "none"}, "notes_on_the_results": {"notes": ["Every transition is moved up by 0.31 eV, which makes the least direct gap 1.61 eV, as in HSE06. That is also its band gap.", "The transition across r²SCAN+rVV10's least direct gap, at Γ, is forbidden or nearly so: its Kane energy 2|p|²/m is under 0.01 eV. The first transition at that point whose mean Kane energy is 1 eV or more lies 0.75 eV higher.", "Direct absorption that is under 1 per μm, but can still matter in a thick piece, begins at the least direct gap of 1.61 eV.", "Some polarisation reaches 1 per μm at 2.40 eV, and at 2.49 eV all of them do, a spread of 0.09 eV. By axis, it is first reached at 2.40 eV across c and 2.49 eV along c.", "Up to 9 eV, the mean ε₂, smoothed, has a peak of 23 at 3.9 eV.", "Light of 589 nm lies above the direct gap, so the index there is the real part of a complex one, which we haven't tested and which can change fast with the wavelength. The mean index rises by 0.6673 from 656 to 486 nm, for an Abbe number of 3.9, which doesn't count, since the crystal absorbs at or near those wavelengths.", "Sunlight (AM1.5G) offers 25.1 mA/cm² above the band gap of 1.61 eV, of which a film 500 nm thick on a mirror, with no reflection at its front, absorbs 7.6. With only the radiative loss of a perfect absorber with that gap, a film's efficiency would be 9.0%.", "Spin–orbit coupling, which is left out, narrows the least direct gap by 0.16 eV, and may move the onsets by as much. The absorption at 589 nm could then be much stronger."]}, "run_times": {"this_property": ["HSE06 single point with band energies (8 atoms, 75 k-points, bands at 3 k-points): 17 s on 16 vCPUs (AMD EPYC).", "r²SCAN+rVV10 single point with independent-particle optics, 2 runs (8 atoms, 75 k-points): 24 s (1 k-point for the optics, 13 empty bands) and 75 s (39 empty bands) on 4 vCPUs (Intel Xeon).", "Together these used 11 vCPU-minutes."]}}